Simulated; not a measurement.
{"formula": "BaCrSe2F", "space_group": "P2_1/m", "property": "refractive index and optical absorption", "method": {"name": "r²SCAN by independent particles, moved to HSE06's gap, without excitons, local fields, phonons or spin–orbit coupling", "program": "dft", "known_error": "We have no test on magnets, and in our tests on 54 other crystals with direct gaps over 1.2 eV, it missed the refractive index measured below the gap by 3% on average."}, "notes": ["In a magnet one shift for all transitions is crude, and those within an ion's own shell, which colour many such crystals, are missing.", "The onsets share the error of HSE06's gap. In our tests on 44 magnetic insulators of 3d metals, HSE06 missed the measured gap, mostly an edge of absorption, by 0.7 eV on average, and was usually too wide.", "Coordinates of k are in the reciprocal axes of the conventional cell.", "The remaining notes are on the crystal's structure and ground state.", "r²SCAN can choose the wrong magnetic order, or give one to a crystal that really has none."], "caution": "The crystal's structure or ground state is in some doubt; see the notes after the results.", "structure": {"cell": {"a": 7.198, "b": 3.954, "c": 8.444, "beta": 106.55}, "sites": [["Ba", "2e", 0.1856, 0.25, 0.3118], ["Cr", "2e", 0.3298, 0.25, 0.8355], ["Se", "2e", 0.6629, 0.25, 0.3621], ["Se", "2e", 0.6896, 0.25, 0.9678], ["F", "2e", 0.0448, 0.25, 0.7544]], "relaxed_in": "r²SCAN", "starting_structure": "a calculated one from the Alexandria database"}, "values": {"refractive_index_at_long_wavelengths": 2.51, "electronic_permittivity": 6.28, "refractive_index_at_589_nm": 2.97, "refractive_index_at_589_nm_by_polarisation": {"perpendicular to the bc plane": 2.38, "along c": 3.01, "along b": 3.42}, "birefringence_at_long_wavelengths": 0.513, "birefringence_at_589_nm": 1.043, "abbe_number": null, "onset_of_direct_absorption_at_1_per_μm_eV": 2.21, "onset_above_band_gap_eV": 0.57, "onset_of_direct_absorption_at_10_per_μm_eV": 2.39, "direct_absorption_at_589_nm_per_μm": 0, "efficiency_of_an_ideal_solar_cell_0.5_μm_thick_by_direct_absorption_percent": 13.0}, "ground_state": {"method": "r²SCAN", "program": "dft", "energy_above_hull_meV_per_atom": 31, "magnetic_order": "ferromagnetic", "kind_of_order_is_decided_in_this_method": false}, "notes_on_the_results": {"notes": ["Every transition is moved up by 0.57 eV, which makes the least direct gap 2.14 eV, as in HSE06. The band gap in HSE06 is 1.64 eV, and without phonons nothing is absorbed between the two.", "The transition across r²SCAN's least direct gap, at a point near k = (0.3, 0, 0.03), is weak: its Kane energy 2|p|²/m is 0.56 eV, as a mean over polarisations. The first transition at that point whose mean Kane energy is 1 eV or more lies 0.34 eV higher.", "Some polarisation reaches 1 per μm at 2.15 eV, and at 2.49 eV all of them do, a spread of 0.34 eV. The first polarisation lies along c and the last nearly perpendicular to the bc plane, 88° apart.", "Up to 9 eV, the mean ε₂, smoothed by 0.1 eV, has peaks of 5.0 at 2.6 eV, 6.4 at 4.3 eV, 5.2 at 5.6 eV and 5.3 at 7.3 eV.", "The mean index rises by 0.2563 from 656 to 486 nm, for an Abbe number of 7.7, which doesn't count, since the crystal absorbs at or near those wavelengths.", "Sunlight (AM1.5G) offers 24.3 mA/cm² above the band gap of 1.64 eV, of which a film 500 nm thick on a mirror, with no reflection at its front, absorbs 10.7 by direct transitions. With only the radiative loss of a perfect absorber with that gap, a film's efficiency would be 13.0%. With so indirect a gap a real film also absorbs with a phonon's help, as silicon does, and could be far more efficient.", "The remaining notes are on the crystal's structure and ground state.", "The magnetic order is undecided, since the lowest states are too close to rank with confidence.", "The gap depends on the order: in r²SCAN and on the same k-points, another state, with opposed spins and no net moment, has a gap that is 0.06 eV wider.", "Without a U, the gap in r²SCAN of a compound with moments on an open d shell can be several times too narrow."]}, "run_times": {"this_property": ["HSE06 single point with band energies (10 atoms, 36 k-points, bands at 8 k-points, spin-polarised): 38 s on 16 vCPUs (AMD EPYC).", "PBEsol+U single point (10 atoms, 12 k-points, spin-polarised): 8 s on 4 vCPUs (AMD EPYC).", "HSE06 single point (10 atoms, 36 k-points, spin-polarised): 25 s on 16 vCPUs (AMD EPYC).", "r²SCAN single point with independent-particle optics (10 atoms, 168 k-points, 84-point k-mesh for the optics, 130 bands, k·p interpolation between the k-points, spin-polarised): 42 s on 16 vCPUs (AMD EPYC).", "r²SCAN single point with independent-particle optics (10 atoms, 168 k-points, 1 k-point for the optics, 38 empty bands, spin-polarised): 36 s on 16 vCPUs (AMD EPYC).", "Together these used 38 vCPU-minutes."]}}